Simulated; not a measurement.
{"formula": "In7AlAs8", "space_group": "F-43m", "property": "thermal expansion", "method": {"name": "the quasi-harmonic approximation to first order (Grüneisen's relation), by finite displacements in r²SCAN+rVV10", "program": "The DFT code for the forces and stresses, with our own scripts for the phonons and their sums", "known_error": "In our test of r²SCAN on 31 insulators without moments, mostly simple and all bonded in three dimensions, the mean coefficient near 300 K was typically 9% from the measured one, and nine in ten were within 20%."}, "notes": ["The phonons are frozen waves at 3 special wavevectors, in supercells of up to 64 atoms, with the crystal pulled and pushed by up to 0.8%.", "The modes and the stiffness are kept as at 0 K, so above 300 K a real crystal's coefficient usually rises further than these do.", "The full quasi-harmonic approximation, which lets the crystal soften as it swells and here, as a simplification, takes each frequency as a straight line in the strain, tends to overshoot in insulators.", "The listed modes are at the volume of 0 K, and their Grüneisen parameters are for pressure from all sides. A single mode's is less sure than a group's, above all at a low frequency.", "Left out are defects, melting and other changes of phase, and any anharmonicity beyond the modes' shift with strain.", "A mean coefficient is over the directions, and at one temperature unless a range is named. The bulk moduli are Reuss's bound. Those at 0 and 300 K are the static lattice's at those temperatures' volumes, so they have only the softening that comes from swelling. The modes are grouped by frequency, and their Grüneisen parameters are weighted by heat capacity. Those, the thermal pressures and any compliances are at the volume of 0 K with zero-point motion, and the mean coefficient is the thermal pressure over three times the modulus there.", "Wavevectors q are in the reciprocal axes of the conventional cell."], "caution": "The crystal's structure or ground state is in some doubt; see the notes after the results.", "structure": {"cell": {"a": 12.055}, "sites": [["In", "4a", 0, 0, 0], ["In", "24g", 0.0007, 0.25, 0.25], ["Al", "4b", 0.5, 0.5, 0.5], ["As", "16e", 0.3804, 0.3804, 0.3804], ["As", "16e", 0.875, 0.875, 0.875]], "relaxed_in": "r²SCAN+rVV10", "starting_structure": "an ordered model of a disordered alloy, made by putting other elements into a structure from the Materials Project or the Crystallography Open Database and relaxing it with the learned potential PET-OMat"}, "values": {"mean_linear_expansion_at_300_K_1e-6_per_K": 5.0, "mean_linear_expansion_by_temperature_1e-6_per_K": {"100 K": 2.0, "200 K": 4.3, "300 K": 5.0, "400 K": 5.3, "500 K": 5.4, "700 K": 5.5, "1000 K": 5.6, "1300 K": 5.6}, "mean_linear_expansion_from_300_to_1000_K_1e-6_per_K": 5.4, "fully_quasi_harmonic_expansion_at_300_K_1e-6_per_K": 5.1, "mean_gruneisen_parameter_at_300_K": 0.65, "mean_frequency_by_third_of_the_modes_cm-1": {"lowest": 60, "middle": 172, "highest": 241}, "gruneisen_parameter_by_third_of_the_modes": {"lowest": -0.6, "middle": 1.2, "highest": 1.4}, "part_of_mean_expansion_by_third_of_the_modes_1e-6_per_K": {"lowest": -1.6, "middle": 3.1, "highest": 3.5}, "thermal_pressure_at_300_K_MPa_per_K": 0.92, "zero_point_swelling_percent_of_volume": 0.31, "volume_at_300_K_Å3_per_atom": 27.52, "density_at_300_K_g_per_cm3": 5.39, "static_bulk_modulus_GPa": 62, "bulk_modulus_at_0_K_GPa": 61, "bulk_modulus_at_300_K_GPa": 61, "heat_capacity_at_constant_pressure_at_300_K_J_per_K_mol_atoms": 23.6, "specific_heat_at_300_K_J_per_g_K": 0.264, "calculated_wavevectors": [{"at": "q = (1/2, 0, 0)", "percent_of_zone": 25.0, "modes_as_cm-1_and_gruneisen_parameter": [[33, -0.1], [33, -0.1], [47, -1.3], [48, -1.6], [48, -1.6], [48, -1.3], [54, 1.2], [56, -1.1], [56, -1.1], [58, -0.9], [59, -1.1], [60, -0.4], [60, -0.7], [60, -0.7], [76, -0.7], [76, -0.7], [79, -0.4], [138, 0.8], [146, 1.0], [148, 0.9], [148, 0.9], [163, 1.1], [174, 1.19], [174, 1.19], [189, 1.34], [191, 1.37], [202, 1.41], [204, 1.48], [204, 1.48], [208, 1.48], [213, 1.49], [213, 1.49], [213, 1.49], [214, 1.44], [217, 1.26], [218, 1.5], [218, 1.5], [221, 1.44], [221, 1.44], [224, 1.37], [227, 1.41], [227, 1.41], [228, 1.46], [228, 1.42], [236, 1.2], [312, 1.6], [312, 1.6], [328, 1.47]]}, {"at": "q = (1/2, 1/2, 0)", "percent_of_zone": 50.0, "modes_as_cm-1_and_gruneisen_parameter": [[34, -0.6], [47, -1.3], [47, 0.0], [48, -1.3], [55, -1.1], [56, -0.4], [57, -0.5], [57, -1.1], [58, -0.8], [62, -0.6], [63, -0.8], [68, -0.6], [73, -0.3], [76, -0.3], [77, 0.8], [79, -0.4], [92, 0.2], [126, 0.9], [133, 1.0], [144, 1.1], [146, 1.0], [154, 1.1], [161, 1.1], [169, 1.2], [189, 1.39], [194, 1.42], [198, 1.44], [203, 1.41], [204, 1.38], [210, 1.46], [212, 1.47], [212, 1.53], [213, 1.51], [216, 1.42], [216, 1.44], [218, 1.5], [219, 1.44], [221, 1.43], [223, 1.32], [226, 1.38], [227, 1.42], [230, 1.42], [230, 1.36], [231, 1.4], [235, 1.26], [309, 1.62], [311, 1.61], [326, 1.49]]}, {"at": "W", "percent_of_zone": 25.0, "modes_as_cm-1_and_gruneisen_parameter": [[50, -0.7], [51, -0.5], [52, -0.5], [54, -0.6], [59, -0.5], [59, -0.6], [60, -0.3], [61, -0.6], [61, -0.3], [64, -0.6], [65, -0.3], [73, -0.2], [77, -0.2], [82, -0.2], [87, -0.1], [89, 0.1], [106, 1.1], [114, 1.1], [115, 1.1], [132, 1.0], [144, 1.1], [150, 1.1], [159, 1.2], [161, 1.2], [189, 1.37], [191, 1.43], [191, 1.41], [198, 1.38], [209, 1.52], [209, 1.42], [211, 1.52], [213, 1.48], [215, 1.5], [215, 1.44], [215, 1.45], [218, 1.48], [219, 1.47], [219, 1.45], [225, 1.21], [229, 1.37], [230, 1.32], [231, 1.45], [232, 1.41], [232, 1.24], [235, 1.37], [306, 1.66], [307, 1.64], [327, 1.48]]}]}, "ground_state": {"method": "r²SCAN+rVV10", "program": "dft", "energy_above_hull_meV_per_atom": 8, "magnetic_order": "none"}, "notes_on_the_results": {"notes": ["As a check, a set that samples the zone more coarsely (2 special wavevectors, in supercells of up to 32 atoms) gives a mean coefficient of 4.9 × 10⁻⁶/K and a mean Grüneisen parameter of 0.64. Both sets were chosen by the learned potentials PET-OMAD and PET-MAD, which give 4.5 and 5.0 × 10⁻⁶/K for the mean coefficient, on structures that the potentials relaxed and DFT didn't.", "In the coarser set of wavevectors, the Grüneisen parameters of the groups of modes differ by up to 0.08, and their mean frequencies by up to 3%.", "Modes with a negative Grüneisen parameter, which stiffen as the crystal swells, take 1.7 × 10⁻⁶/K from the mean coefficient, which is 26% of what the rest adds. In the coarser set that share is 27%. They lie at 56 cm⁻¹ on average, with 65% of their kinetic energy on In.", "In DFT the crystal has no imaginary mode at the wavevectors that were calculated for these numbers, near the volume that zero-point motion gives it. It is stable throughout the zone in the learned potentials PET-OMAD, PET-MAD and PET-OMat, on structures that the potentials relaxed and DFT didn't.", "A separate calculation of its harmonic spectrum, by frozen waves, found no imaginary mode at its own wavevectors.", "The remaining notes are on the crystal's structure and ground state.", "In r²SCAN+rVV10, a gap as narrow as this crystal's is often half the real one, or less."]}, "run_times": {"this_property": ["The learned potential PET-OMAD, relaxation, and quasi-harmonic phonons in supercells (16-atom unit cell): 53 s on 4 vCPUs (AMD EPYC).", "The learned potential PET-MAD, relaxation, and quasi-harmonic phonons in supercells (16-atom unit cell): 74 s on 4 vCPUs (AMD EPYC).", "The learned potential PET-OMat, relaxation, and quasi-harmonic phonons in supercells (16-atom unit cell): 74 s on 4 vCPUs (AMD EPYC).", "r²SCAN+rVV10 single point, 12 runs (16 atoms, 5×5×5 k-mesh): 29 to 43 s each on 4 vCPUs (AMD EPYC), summing to 6.9 min.", "r²SCAN+rVV10 single point, 96 runs: from 64 s (32 atoms, 64 k-points) to 5.1 min (64 atoms, 36 k-points) on 16 vCPUs (AMD EPYC), summing to 3.8 h.", "Together these used 61 vCPU-hours."]}}